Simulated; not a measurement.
{"formula": "Y3Mg2Au3Zn", "space_group": "Amm2", "property": "orbital make-up of the electronic states", "method": {"name": "r²SCAN, with Löwdin's projections of the states", "program": "our DFT code", "known_error": "In our tests on 61 crystals, our DFT code and VASP agreed within 0.05 eV on a centre and 1 point on a share nine times in ten, but another choice of orbitals often changes a share by 10 to 60% of itself, and typically moves a centre by 0.1 eV, or by 0.3 for an early metal's d and 0.7 for a metal's p."}, "notes": ["Our DFT code projects the states on free atoms' orbitals, made orthogonal by Löwdin's method, and our own script averages over energy, so counts and shares are approximate.", "A shell's centre is the mean energy of the middle 80% of its filled states, over all its element's atoms, and its marks are the means around their 10% and 90% points. Its count includes its share of the bonds, so a formally empty shell has one too.", "In our tests against measurement (in arXiv:1505.05245 and arXiv:2007.11150), r²SCAN put the d states of Zn and Cd 1.6 to 3.2 eV too high.", "Energies are from the Fermi level, and states are counted down to −12 eV, or −17 for Y 4d and Zn 3d. A shell may have gaps between its marks, so its centre is a mean and needn't be a level. Weight in a distant band can pull a mark far out, and the centre too.", "Densities of states are of both spins, and are converged to about 5%, except beside narrow peaks and in dips. Those at the Fermi level are averaged over about 0.1 eV, so beside a steep edge they take in its tail.", "The d shell of Y is wide enough to take in part of the neighbours' states, so its weight in the filled states and at the Fermi level can be too high.", "These states are calculated without spin–orbit coupling, which would split Au 5d."], "caution": "Some of these results are doubtful; see the notes after them.", "values": {"filled_shells": {"Y 4d": {"electrons_per_atom": 2.3, "centre_eV": -2.16, "lower_mark_eV": -5.5, "upper_mark_eV": -0.2}, "Au 5d": {"electrons_per_atom": 9.6, "centre_eV": -5.18, "lower_mark_eV": -5.7, "upper_mark_eV": -4.7}, "Zn 3d": {"electrons_per_atom": 10.0, "centre_eV": -7.28, "lower_mark_eV": -7.4, "upper_mark_eV": -6.8}}, "states_at_the_fermi_level_per_eV_per_atom": 0.68, "mean_states_per_eV_per_atom_in_ranges_from_the_fermi_level": {"−1.5 to 0 eV": 0.5, "−0.3 to 0 eV": 0.75, "0 to 0.3 eV": 0.69, "0 to 1.5 eV": 0.53}, "shares_at_the_fermi_level_percent": {"Y 4d": 56, "Au 5d": 3, "the rest": 40}, "states_at_the_fermi_level_per_eV_per_atom_of_its_element": {"Y 4d": 1.16, "Au 5d": 0.063, "Zn 3d": 0.006}}, "structure": {"cell": {"a": 4.029, "b": 13.064, "c": 7.49}, "sites": [["Y", "2a", 0, 0, 0], ["Y", "4d", 0, 0.1987, 0.3639], ["Mg", "4e", 0.5, 0.1211, 0.6969], ["Au", "2a", 0, 0, 0.5697], ["Au", "4e", 0.5, 0.1688, 0.0699], ["Zn", "2b", 0.5, 0, 0.3225]], "relaxed_in": "r²SCAN", "starting_structure": "a guess, made by putting other elements into another crystal's structure, and relaxing or resizing it with learned potentials"}, "ground_state": {"method": "r²SCAN", "program": "our DFT code", "energy_above_hull_meV_per_atom": 0, "magnetic_order": "none"}, "notes_on_the_results": {"notes": ["Within 1.5 eV of the Fermi level the density of states, per eV and atom and averaged over about 0.1 eV, is highest (0.80) at −0.25 eV. Within 1.5 eV of the Fermi level it is lowest (0.24) at the lower end of that range.", "The rest of the states lies in shells that aren't named, such as most elements' outer s, or in no orbital, as between the atoms. At the Fermi level it is so large that the named shells are a poor description. Most metals' empty p shells aren't projected on, so their neighbours' counts and shares take in part of that weight."]}, "run_times": {"this_property": ["Our DFT code, r²SCAN single point with density of states (9 atoms, 324 k-points, 1,600-point k-mesh for the density of states): 43 s on 16 vCPUs (AMD EPYC)."]}}